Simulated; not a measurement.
{"formula": "PuI3", "space_group": "Cmcm", "property": "a calculation that gave no result", "of": {"calculation": "the electrons' response", "settings": {"functional": "hse06"}}, "method": {"name": "the electrons' response in HSE06, for the crystal as relaxed in r²SCAN+rVV10", "program": "dft"}, "notes": ["The remaining notes are on the crystal's structure and ground state.", "A partly filled 5f shell has several states in r²SCAN, and a calculation can end in one that is up to 0.1 eV per atom above the lowest, with another gap and another ranking of the magnetic orders.", "r²SCAN puts the filled 5f levels of plutonium too high and the empty ones too low, so the real gap may be much wider than r²SCAN's, as it was by 1.5 to 2 eV in our tests of three dioxides.", "r²SCAN+rVV10 can choose the wrong magnetic order, or give one to a crystal that really has none."], "caution": "The crystal's structure or ground state is in some doubt; see the notes after the results.", "structure": {"cell": {"a": 4.278, "b": 14.075, "c": 9.952}, "sites": [["Pu", "4c", 0, 0.2403, 0.25], ["I", "4c", 0, 0.5793, 0.25], ["I", "8f", 0, 0.1463, 0.567]], "relaxed_in": "r²SCAN+rVV10", "starting_structure": "a calculated one from the Materials Project"}, "ground_state": {"method": "r²SCAN+rVV10", "program": "dft", "energy_above_hull_meV_per_atom": 0, "magnetic_order": "ferromagnetic", "kind_of_order_is_decided_in_this_method": false}, "notes_on_the_results": {"notes": ["The hybrid's run starts from a semilocal one with whole bands filled, and that did not reach self-consistency, as can happen where it has no gap.", "The remaining notes are on the crystal's structure and ground state.", "The ground state's moments on plutonium are the spins alone, without the orbital moments that spin–orbit coupling brings. The real moments on plutonium, and their order, may be quite different, or they may vanish.", "The magnetic order is undecided, since an order that lay near or below parallel spins in rougher runs has no final run on this structure.", "A distortion to a lower symmetry strains the crystal by up to 0.5% and shifts atoms by up to 0.02 Å, which is averaged out in the structure that is given."]}, "run_times": {"this_calculation": ["HSE06 single point (8 atoms, 30 k-points, spin-polarised): 11 min on 16 vCPUs (Intel Xeon).", "HSE06 DFPT permittivity and Born charges with their ground state, stopped by an error (8 atoms, 30 k-points, spin-polarised): 17 min on 32 vCPUs (Intel Xeon).", "HSE06 DFPT permittivity and Born charges with their ground state, with its SCF unconverged (8 atoms, 30 k-points, spin-polarised): 76 s on 32 vCPUs (Intel Xeon).", "Together these used 12 vCPU-hours."]}}